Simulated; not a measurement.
{"formula": "RhSn3", "space_group": "Cmce", "property": "optical response and colour of a metal", "method": {"name": "r²SCAN", "program": "dft", "known_error": "In our tests on 21 metals, its reflectance near 633 nm missed the measured one by 4 percentage points in the median, but by 19 to 28 in copper, TiN and AuAl₂, and in an earlier test by 38 in VN."}, "notes": ["The spectrum is that of independent particles, without local fields or spin–orbit coupling. The free electrons' damping isn't calculated, but taken as 0.1 eV. The transitions between bands are smeared by 0.1 eV, and their lifetimes, which would smooth peaks and dips, are left out.", "A reflectance is a flat surface's at normal incidence, and the colour is that of its mirror reflection in daylight. They and ε are means over polarisations. The film is free-standing and has that mean ε, and the sunlight is AM1.5G. The sphere is far smaller than the wavelength, and a value for a range is a mean over photon energy.", "The lowest plasmon is taken as the first energy at which ε₁ rises through zero with an ε₂ under 2, or under 5 if that zero is sharp. The strongest peak of energy loss can lie far higher. Over 8 eV ε₁ often grazes zero, so the plasmon can be many eV wide, and another zero could have counted. Its energy hasn't been tested against measurement.", "The remaining notes are on the crystal's structure and ground state.", "r²SCAN puts grey tin, the reference for Sn, about 0.1 eV per atom too far below white tin, the metal (against the real difference in Mehl et al., arXiv:2010.07168). So a metal's formation energy can be about 0.1 eV too high for each Sn atom, as our fit to measured intermetallics also finds, with a wide scatter. That changes its energy above the hull only where elemental Sn is a competing phase."], "values": {"unscreened_plasma_energy_of_free_electrons_eV": 3.88, "least_unscreened_plasma_energy_over_polarisations_eV": 2.41, "polarisation_of_plasmon_and_onset": "along b", "lowest_plasmon_eV": 14.74, "interband_onset_eV": null, "reflectance_percent": {"450 nm": 58, "550 nm": 60, "633 nm": 60, "650 nm": 59}, "permittivity_at_633_nm": {"ε1": 2.1, "ε2": 30}, "interband_ε2": {"0.5 eV": 49, "0.75 eV": 39, "1 eV": 40, "1.25 eV": 42, "1.5 eV": 34, "2 eV": 30, "3 eV": 19, "5 eV": 8.9}, "colour_CIELAB": {"L*": 82, "a*": 0, "b*": 1, "C*": 1}, "sunlight_absorbed_by_an_opaque_piece_percent": 38, "daylight_through_a_10_nm_film_percent": 15, "width_of_hyperbolic_range_eV": 0.0, "absorption_of_a_small_sphere_in_water_um2_per_um3": {"400 to 700 nm": 11, "700 to 1350 nm": 3.6}, "mean_interband_ε2_from_800_to_2500_nm": 40}, "structure": {"cell": {"a": 17.275, "b": 6.364, "c": 6.37}, "sites": [["Rh", "8d", 0.0836, 0, 0], ["Sn", "8f", 0, 0.1604, 0.3395], ["Sn", "16g", 0.1677, 0.1782, 0.6792]], "relaxed_in": "r²SCAN", "starting_structure": "a calculated one, made by putting other elements into a structure from the Materials Project or the Crystallography Open Database and relaxing it with the learned potential PET-OMat"}, "ground_state": {"method": "r²SCAN", "program": "dft", "energy_above_hull_meV_per_atom": 37, "magnetic_order": "none"}, "notes_on_the_results": {"notes": ["The free electrons' plasma energy is 3.88 eV (2.4 along a, 4.5 along b and 4.4 along c). The plasmon is given for light polarised along b, where the crystal conducts best. That polarisation's ε₁ first rises through zero at 1.01 eV, but with an ε₂ of 38 that is too damped to count as a plasmon. The lowest zero that is sharp, or has little loss, is the plasmon at 14.74 eV.", "For light polarised along b, the ε₂ of the transitions between bands is already over 1 at 0.3 eV, the lowest energy that is looked at, so no onset is given. A clear window, in which it stays under 1 just above the plasmon, is looked for only where the plasmon lies under 5 eV.", "At 633 nm, by axis, ε is 12 + 35i along a, −2.5 + 27i along b and −2.8 + 27i along c.", "The absorption of a small sphere of it in water has no strong, clear peak between 0.5 and 5 eV, but rises to 56 μm² per μm³ by 5 eV. The sphere's plasmon needs ε₁ near −3.5 and a small ε₂.", "From 0.40 eV to 2.23 eV, ε₁ is negative for one polarisation and positive for another. But to count as hyperbolic it has to be larger in size than ε₂ in both, and no such range is 0.05 eV wide. Within that stretch it comes nearest at 0.68 eV, where ε is 19 + 42i along a, −21 + 45i along b and −22 + 49i along c."]}, "run_times": {"this_property": ["r²SCAN single point with independent-particle optics (16 atoms, 200 k-points, 100-point k-mesh for the optics, 239 bands, k·p interpolation between the k-points): 71 s on 16 vCPUs (AMD EPYC)."]}}